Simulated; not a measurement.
{"formula": "AgIn2SbTe2", "space_group": "Cmc2_1", "property": "point defect", "of": {"defect": "Sr on Ag's site"}, "method": {"name": "HSE06 supercell at one k-point, with the atoms held where r²SCAN+rVV10 left them after a search in PBEsol, and corrected for its size", "program": "VASP 6.6.1, with our DFT code for the band gap and the permittivities, and pydefect 0.10.1 for the correction"}, "notes": ["Charges from +1 to −1 were calculated, in a supercell of 48 atoms whose images lie 10.9 Å apart. There, at one mean-value k-point, away from Γ, VASP relaxed eleven defect structures with PBEsol, and then, with r²SCAN+rVV10, the best at each charge that the defect held. A relaxation stops, often at its first step in the second functional, once it is predicted to gain under 4 meV more in the first or 8 meV in the second, and that gain is counted. One that runs out of steps may have up to 50 meV left. The size correction (after Kumagai and Oba) uses a static permittivity of 13.1 to 16.0 by axis, from our DFT code's perturbation theory with r²SCAN. That functional gives this crystal a direct gap of only 0.37 eV, so the permittivity is a rough one, from a coarse k-mesh that avoids the points of high symmetry.", "A shallow level's depth isn't the hybrid's own, since the model takes its mass and permittivity from the study in r²SCAN.", "The remaining notes are on the crystal's structure and ground state.", "r²SCAN+rVV10 puts Cu's and Ag's filled d levels too high, so such a compound's gap is typically 0.6 to 1.1 eV too narrow, and can close."], "caution": "Some of these results are doubtful; see the notes after them.", "structure": {"cell": {"a": 13.727, "b": 7.895, "c": 7.571}, "sites": [["Ag", "4a", 0, 0.1789, 0], ["In", "8b", 0.154, 0.3202, 0.4859], ["Sb", "4a", 0, 0.1376, 0.3532], ["Te", "8b", 0.168, 0.3369, 0.8666]], "relaxed_in": "r²SCAN+rVV10", "starting_structure": "a calculated one from the Alexandria database"}, "values": {"host_band_gap_eV": 0.47, "stable_charges": [1, 0], "transition_levels": [{"charges": "+1/0", "above_valence_band_eV": 0.47, "below_conduction_band_eV": 0.0, "kind": "shallow donor"}]}, "ground_state": {"method": "r²SCAN+rVV10", "program": "our DFT code", "energy_above_hull_meV_per_atom": 85, "magnetic_order": "none"}, "notes_on_the_results": {"notes": ["VASP then ran HSE06 on three of the defect's structures and on the perfect cell, with the atoms held. Those are the states that were stable in r²SCAN or might become so, and the hybrid hasn't tested any other charge. The valence-band top is the perfect cell's highest level, moved by r²SCAN's step from its k-point to the true top, and the gap of 0.5 eV is HSE06's by our DFT code. These values leave out spin–orbit coupling, which narrows the ground state's gap by 0.08 eV.", "As the Fermi level rises through the gap, the defect's charge goes from +1 to 0. (+1/0) is shallow: no deeper state of its electron was found, and a hydrogen-like model with a calculated band mass of 0.098 free-electron masses binds it by under 0.01 eV. No negative state was found to be stable in the gap (though the crossing (+1/−1) lies only 0.27 eV inside the conduction band).", "Counting from the valence-band top, the study from r²SCAN+rVV10's energies, in the same gap, has (+1/0) shallow, under 0.01 eV from the conduction-band bottom by a hydrogen-like model.", "At a charge of +1, it has 3 Sb at 3.10 to 3.60 Å and 2 Te at 3.14 Å, where Ag had 2 Sb at 2.69 to 2.73 Å and 2 Te at 2.81 Å, and lies 1.1 Å off the site, and one Te atom has moved 0.8 Å away from the defect's site.", "With so narrow a gap in r²SCAN the bands are far from parabolic, so the band mass is rough, and so is a shallow level's depth. Only the nearest neighbours are listed, so longer bonds may be left out."], "on_the_method": {"known_error": "Twenty donors' levels were 0.13 eV from measured ones on average, but the eight deeper than 0.1 eV were 0.3 off and the worst 1.2."}}, "run_times": {"this_property": ["Our DFT code, r²SCAN single point, 2 runs (12 atoms): 17 s (3×3×3 k-mesh) and 32 s (96 k-points) on 4 vCPUs (AMD EPYC).", "Our DFT code, r²SCAN single point with band energies (12 atoms, 72 k-points, bands at 76 k-points): 24 s on 16 vCPUs (AMD EPYC).", "Our DFT code, r²SCAN single point with band energies, 5 runs (12 atoms, 72 k-points): from 34 s (bands at 7 k-points) to 37 s (bands at 10 k-points) on 4 vCPUs (AMD EPYC), summing to 2.9 min.", "Our DFT code, HSE06 single point with band energies, 2 runs (12 atoms, 36 k-points): 3.8 min (bands at 4 k-points) and 5.8 min (bands at 3 k-points) on 16 vCPUs (Intel Xeon).", "Our DFT code, HSE06 single point (12 atoms, 36 k-points): 4.2 min on 16 vCPUs (Intel Xeon).", "Our DFT code, r²SCAN single point with band energies (12 atoms, 60 k-points, bands at 4 k-points): 22 s on 4 vCPUs (Intel Xeon).", "Our DFT code, r²SCAN DFPT permittivity and Born charges with their ground state (12 atoms, 3×3×3 k-mesh): 3.1 min on 16 vCPUs (AMD EPYC).", "Our DFT code, r²SCAN DFPT Γ-point phonons with their ground state (12 atoms, 3×3×3 k-mesh): 54 min on 16 vCPUs (Intel Xeon).", "pydefect, finite-size charge corrections, 12 runs: 2 to 4 s each on 4 vCPUs, summing to 31 s.", "Its runs, timed or not, include those on the perfect crystal, and the semilocal search for the defect's structures."]}}